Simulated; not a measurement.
{"fragment": "CH3N(C)CH3", "formula": "C3H6N", "face": "CoAl(110)", "about": "Part of a network of reactions for the thermal atomic layer deposition of CoAl on itself. The slab was cut from the crystal at rev-vdW-DF2's lattice (a = 2.839 Å), and is 6.2 Å thick, with its lowest 50% of atoms held and Al and Co outermost. It's the face that NiAl and RhAl have lowest in rev-vdW-DF2, and its surface energy is 5% above that of CoAl's own lowest, (210), at the middle of the film's range of chemical potentials. In rev-vdW-DF2's tests of this slab with Cl, CO and an adatom, a finer k-mesh than the energies' moved an energy of adsorption by up to 0.02 eV (0.8%), a wider cell (where the site was the same) by 0.006 eV (0.3%), and more held layers by 0.04 eV (1.9%), where the percentages are of those energies' mean size. The clean slab has no moment in rev-vdW-DF2, but r²SCAN+rVV10 has a magnetic state that is 41 meV an atom lower, which isn't used.", "method": "Plane-wave PAW DFT. rev-vdW-DF2 made the structures and vibrations, from starts that learned potentials proposed, and r²SCAN+rVV10, optB88-vdW and RPBE are single points on those structures. optB88-vdW is close kin to rev-vdW-DF2, so their agreement shows little, and RPBE has no dispersion, so it binds large fragments too weakly. A star marks what is adsorbed. Each fragment is alone in its cell on a clean face, where a film that grows is crowded and rough. Energies are electronic, with no zero-point energy unless they say so. The slab is Al32Co32, with its lowest 32 atoms held, in a cell of 0.91 nm² by 22.5 Å, with a dipole correction. Its k-mesh is 2×2 shifted for structures and 3×3 shifted for energies, which are extrapolated from a Gaussian smearing of 0.2 eV. Each energy had a search for lower electronic states. rev-vdW-DF2's also tested for a magnet, and the other methods have spin only where it found one. Free molecules and solids were relaxed in rev-vdW-DF2 too, in cells and meshes of their own, and each method has one cutoff for them and the slab. Atoms count as bonded within 1.22 times the sum of their covalent radii plus 0.1 Å, and hollows of different stacking aren't told apart. Wavenumbers are with the slab held still, so by the reduced mass the stretch of a bond to one of its atoms is too low, by up to about half where that atom is much the lighter.", "search": "The learned potential PET-MAD relaxed 112 starts, which were made by docking it at random sites. It then tried 64 changes to the lowest. Another learned potential relaxed 144 more starts. DFT relaxed 3 of the proposed structures.", "known_errors": ["Against 9 binding energies of H, O and small molecules on Ru, Rh and Ir, derived from measurements, the mean absolute error was 0.33 eV (29% of the mean size) in rev-vdW-DF2, 0.49 (43%) in r²SCAN+rVV10, 0.33 (29%) in optB88-vdW and 0.29 (25%) in RPBE. In rev-vdW-DF2, all of them were too strong. RPBE's error is mostly that of NH₃ and two alkanes, which it binds too weakly or not at all. In rev-vdW-DF2, 7 differences between them of over 0.2 eV (0.61 on average) were 25% off, and 100% had the right sign. So rev-vdW-DF2 missed our pass mark (0.2 eV and 25%, with differences under 50% off and 85% right in sign). Trends between faces are barely tested. No measured case had a halogen, a precursor or a large ligand, or was on Mo or a compound.", "A random 75 early fragments were searched again, about three times as hard and from another seed. In rev-vdW-DF2 that found a state over 0.1 eV lower (3% of a mean formation energy) in 6 of them, by at most 0.8 eV. The larger ones among them had had about 50 to 65 starts on PET-MAD, where later ones have 112."], "formation_energy_eV": {"reaction": "3 CH4(g) + NH3(g) → CH3N(C)CH3* + 4.5 H2(g)", "rev-vdW-DF2": 1.98, "r²SCAN+rVV10": 2.26, "optB88-vdW": 2.0, "RPBE": 3.21, "range": "1.23 eV, 52% of their mean size (0.28 eV without RPBE)", "signs": "agree"}, "in_rev-vdW-DF2": {"bonded": "C to 2 Al and 2 Co", "bonds_to_the_slab_Å": {"C1–Co(s)": [1.86, 1.86], "C1–Al(s)": [2.44, 2.45]}, "own_bonds_Å": {"C1–N2": 1.33, "N2–C3": 1.46, "N2–C7": 1.46}, "bader_charge_e": -0.51, "bader_charges_e": {"C1": -0.18, "N2": -1.12, "C3": 0.32, "C7": 0.32}, "work_function_eV": {"clean": 5.0, "with_it": 3.94}, "d_band_centre_of_the_bonded_atoms_when_clean_eV": -0.72, "largest_move_of_a_slab_atom_Å": 0.14, "wavenumbers_cm-1": "46 84 88 102 122 243 253 272 396 464 634 865 1018 1061 1120 1121 1177 1364 1377 1417 1425 1427 1439 1494 2915 2920 2972 2974 3037 3040", "structure_Å": "C1 0.00 0.00 1.21; N2 0.00 0.00 2.54; C3 0.71 1.01 3.33; H4 0.00 1.55 3.97; H5 1.20 1.71 2.64; H6 1.46 0.52 3.97; C7 -0.72 -1.00 3.33; H8 -0.01 -1.55 3.98; H9 -1.47 -0.51 3.96; H10 -1.21 -1.70 2.64; Al(s) -1.72 1.22 -0.03; Al(s) 1.72 -1.22 -0.03; Co(s) 0.75 1.06 -0.12; Co(s) -0.75 -1.06 -0.12"}, "run_times": ["a search for a fragment's poses with the learned potential PET-MAD (74 atoms): 639 s on 16 vCPUs (AMD EPYC).", "relaxations with a learned potential, and not DFT (74 atoms): 30 s on one shared H100.", "rev-vdW-DF2 relaxation of a slab, 4 runs (64 to 74 atoms): 17 to 291 s each on 16 vCPUs (AMD EPYC).", "rev-vdW-DF2 single point on a slab, with a search for lower electronic states, 3 runs (64 to 74 atoms): 11 to 388 s each on 16 vCPUs (AMD EPYC, Intel Xeon).", "r²SCAN+rVV10 single point on a slab, with a search for lower electronic states, 2 runs (64 to 74 atoms): 62 to 100 s each on 16 vCPUs (AMD EPYC).", "optB88-vdW single point on a slab, with a search for lower electronic states, 2 runs (64 to 74 atoms): 23 to 44 s each on 16 vCPUs (AMD EPYC, Intel Xeon).", "RPBE single point on a slab, with a search for lower electronic states, 2 runs (64 to 74 atoms): 15 to 41 s each on 16 vCPUs (AMD EPYC).", "rev-vdW-DF2 force constants of an adsorbate by finite differences in the DFT code, 2 runs (74 atoms): 359 to 402 s each on 16 vCPUs (AMD EPYC)."]}